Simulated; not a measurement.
{"formula": "Cd5Se4S", "space_group": "P3m1", "property": "electric field gradients and quadrupole couplings", "method": {"name": "r²SCAN+rVV10", "program": "dft", "known_error": "In our tests on 74 crystals, 83 quadrupole couplings of various elements lay typically 10% from the measured ones, and within 25% four times in five, though small ones can be far off."}, "notes": ["The gradients are for atoms at rest. Vzz is the tensor's principal value of largest size. A coupling is the size of eQVzz/h, for the isotope's tabulated quadrupole moment Q (Stone, IAEA, INDC(NDS)-0833, 2021). A site's number counts its element's sites in the structure's order."], "caution": "The crystal's structure or ground state is in some doubt; see the notes after the results.", "values": {"sites": {"Cd1": {"Vzz_1e21_V_per_m2": 1.02, "asymmetry": 0.0}, "Cd2": {"Vzz_1e21_V_per_m2": 1.05, "asymmetry": 0.0}, "Cd3": {"Vzz_1e21_V_per_m2": 0.42, "asymmetry": 0.0}, "Cd4": {"Vzz_1e21_V_per_m2": 0.37, "asymmetry": 0.0}, "Cd5": {"Vzz_1e21_V_per_m2": 0.38, "asymmetry": 0.0}, "Cd6": {"Vzz_1e21_V_per_m2": -1.23, "asymmetry": 0.0}, "Cd7": {"Vzz_1e21_V_per_m2": -1.3, "asymmetry": 0.0}, "Cd8": {"Vzz_1e21_V_per_m2": 0.37, "asymmetry": 0.0}, "Cd9": {"Vzz_1e21_V_per_m2": 0.38, "asymmetry": 0.0}, "Cd10": {"Vzz_1e21_V_per_m2": 0.43, "asymmetry": 0.0}, "Se1": {"Vzz_1e21_V_per_m2": 1.18, "asymmetry": 0.0}, "Se2": {"Vzz_1e21_V_per_m2": 1.34, "asymmetry": 0.0}, "Se3": {"Vzz_1e21_V_per_m2": 1.15, "asymmetry": 0.0}, "Se4": {"Vzz_1e21_V_per_m2": 1.14, "asymmetry": 0.0}, "Se5": {"Vzz_1e21_V_per_m2": 0.98, "asymmetry": 0.0}, "Se6": {"Vzz_1e21_V_per_m2": 1.14, "asymmetry": 0.0}, "Se7": {"Vzz_1e21_V_per_m2": 1.15, "asymmetry": 0.0}, "Se8": {"Vzz_1e21_V_per_m2": 1.13, "asymmetry": 0.0}, "S1": {"Vzz_1e21_V_per_m2": -1.45, "asymmetry": 0.0, "Vzz_axis": "along c (towards a neighbouring Cd)", "isotope": "33S", "quadrupole_coupling_size_MHz": 2.43, "highest_NQR_line_MHz": 1.21}, "S2": {"Vzz_1e21_V_per_m2": -1.45, "asymmetry": 0.0, "Vzz_axis": "along c (towards a neighbouring Cd)", "isotope": "33S", "quadrupole_coupling_size_MHz": 2.43, "highest_NQR_line_MHz": 1.22}}}, "structure": {"cell": {"a": 4.281, "c": 34.916}, "sites": [["Cd", "1a", 0, 0, 0], ["Cd", "1a", 0, 0, 0.1952], ["Cd", "1a", 0, 0, 0.3902], ["Cd", "1a", 0, 0, 0.5934], ["Cd", "1a", 0, 0, 0.7966], ["Cd", "1b", "1/3", "2/3", 0.0934], ["Cd", "1b", "1/3", "2/3", 0.2885], ["Cd", "1b", "1/3", "2/3", 0.4918], ["Cd", "1b", "1/3", "2/3", 0.695], ["Cd", "1b", "1/3", "2/3", 0.8983], ["Se", "1a", 0, 0, 0.1193], ["Se", "1a", 0, 0, 0.3145], ["Se", "1a", 0, 0, 0.5177], ["Se", "1a", 0, 0, 0.7209], ["Se", "1a", 0, 0, 0.9241], ["Se", "1b", "1/3", "2/3", 0.4161], ["Se", "1b", "1/3", "2/3", 0.6193], ["Se", "1b", "1/3", "2/3", 0.8225], ["S", "1b", "1/3", "2/3", 0.0207], ["S", "1b", "1/3", "2/3", 0.2159]], "relaxed_in": "r²SCAN+rVV10", "starting_structure": "a calculated one from the Alexandria database"}, "ground_state": {"method": "r²SCAN+rVV10", "program": "dft", "energy_above_hull_meV_per_atom": 5, "magnetic_order": "none"}, "notes_on_the_results": {"notes": ["By Löwdin's projections, S1's p orbital along the axis of Vzz holds 1.76 electrons, and the two across it 1.74 each on average; S2's p orbital along the axis of Vzz holds 1.76 electrons, and the two across it 1.74 each on average. These counts move charge from anions to cations, so they compare only between sites with like neighbours, and to about 0.03 electron. In our tests an imbalance of under 0.2 electron followed the gradient poorly.", "The remaining notes are on the crystal's structure and ground state.", "At its size, the gap in r²SCAN+rVV10 is typically 20 to 40% too narrow, by our tests, and can be under half the real one."]}, "run_times": {"this_property": ["r²SCAN+rVV10 single point with electric field gradients (20 atoms, 144 k-points): 26 s on 16 vCPUs (AMD EPYC).", "r²SCAN+rVV10 single point (20 atoms, 144 k-points): 36 s on 16 vCPUs (AMD EPYC).", "Together these used 17 vCPU-minutes."]}}